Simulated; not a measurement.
{"formula": "Cs2ThIBr5", "space_group": "I4mm", "property": "refractive index and optical absorption", "method": {"name": "r²SCAN+rVV10 by independent particles, moved to HSE06's gap, without excitons, local fields, phonons or spin–orbit coupling", "program": "dft", "known_error": "In our tests on 54 crystals with direct gaps over 1.2 eV, it missed the refractive index measured below the gap by 3% on average, while Abbe numbers were about a quarter too high, and absorption near the edge was often only half the measured."}, "notes": ["If p, d or f levels of I form a band edge, spin–orbit coupling mixes them, which can brighten a weak or forbidden transition, though not one that parity forbids, and can shrink the spread between polarisations.", "The onsets rest on HSE06's gap, which is too narrow in such halides, and leave out excitons, which lower a real edge and so take back part of that error. In our tests on five, that gap lay from 1.5 eV under the measured edge of absorption to 0.3 above it.", "The remaining notes are on the crystal's structure and ground state.", "The gap of a halide in r²SCAN+rVV10 is typically 25 to 35% too narrow, by our tests.", "With spin–orbit coupling a gap in r²SCAN+rVV10 is usually too narrow, so it needn't be nearer the real one than the gap without."], "caution": "Some of these results are doubtful; see the notes after them.", "structure": {"cell": {"a": 7.937, "c": 11.389}, "sites": [["Cs", "4b", 0, 0.5, 0], ["Th", "2a", 0, 0, 0.2481], ["I", "2a", 0, 0, 0.5178], ["Br", "2a", 0, 0, -0.0007], ["Br", "8c", 0.2518, 0.2518, 0.2543]], "relaxed_in": "r²SCAN+rVV10", "starting_structure": "a calculated one from the Alexandria database"}, "values": {"refractive_index_at_long_wavelengths": 1.85, "electronic_permittivity": 3.41, "refractive_index_at_589_nm": 1.89, "refractive_index_at_589_nm_by_polarisation": {"across c": 1.88, "along c": 1.91}, "birefringence_at_long_wavelengths": 0.02, "birefringence_at_589_nm": 0.026, "abbe_number": 26, "onset_of_direct_absorption_at_1_per_μm_eV": 4.73, "onset_above_band_gap_eV": 0.11, "onset_of_direct_absorption_at_10_per_μm_eV": 4.91, "direct_absorption_at_589_nm_per_μm": 0, "efficiency_of_an_ideal_solar_cell_0.5_μm_thick_by_direct_absorption_percent": 0.0}, "ground_state": {"method": "r²SCAN+rVV10", "program": "dft", "energy_above_hull_meV_per_atom": 8, "magnetic_order": "none"}, "notes_on_the_results": {"notes": ["Every transition is moved up by 0.62 eV, which makes the least direct gap 4.62 eV, as in HSE06. That is also its band gap.", "The transition across r²SCAN+rVV10's least direct gap, at Γ, is forbidden or nearly so: its Kane energy 2|p|²/m is under 0.01 eV. The first transition at that point whose mean Kane energy is 1 eV or more lies 0.11 eV higher.", "Some polarisation reaches 1 per μm at 4.71 eV, and at 4.87 eV all of them do, a spread of 0.16 eV. By axis, it is first reached at 4.87 eV across c and 4.71 eV along c.", "Up to 12 eV, the mean ε₂, smoothed by 0.1 eV, has peaks of 4.3 at 6.1 eV, 4.6 at 8.0 eV and 4.4 at 9.4 eV.", "Spin–orbit coupling, which is left out, narrows the least direct gap by 0.30 eV, and may move the onsets by as much."]}, "run_times": {"this_property": ["HSE06 single point with band energies (9 atoms, 16 k-points, bands at 2 k-points): 20 s on 16 vCPUs (Intel Xeon).", "r²SCAN+rVV10 single point with independent-particle optics (9 atoms, 75 k-points, 114 bands, k·p interpolation between the k-points): 1.7 min on 4 vCPUs (Intel Xeon).", "r²SCAN+rVV10 single point with independent-particle optics (9 atoms, 75 k-points, 1 k-point for the optics, 40 empty bands): 63 s on 4 vCPUs (Intel Xeon).", "Together these used 16 vCPU-minutes."]}}